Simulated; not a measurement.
{"formula": "Zr6ON2", "space_group": "Pnnm", "property": "relaxed structure and formation energy", "method": {"name": "r²SCAN", "program": "dft", "known_error": "On compounds other than oxides and halides in our tests, it missed measured formation enthalpies by 0.06 eV per atom and volumes by 1.6% on average. Its competing phases and elements may have used any of our builds. Put on one zero, their energies agreed within 0.13 meV per atom in nine of ten, but about one magnetic run in fifty ended in another state."}, "notes": ["A learned potential took the relaxation's first steps, and DFT finished it. No distortion of lower symmetry was looked for, except any that an order of spins or orbitals brings, so the crystal may be unstable against one.", "The hull is built from a list of measured and predicted phases of these elements, in the same method. Most of those were relaxed by a learned potential and then loosely by DFT, which in a few left the potential's cell as it was.", "In our tests the cohesive energies of 22 transition metals missed by 0.4 eV per atom on average, and a compound carries its elements' errors in proportion.", "The states at the Fermi level are averaged over about 0.1 eV.", "A label such as Zr1 counts that element's sites, in the structure's order.", "The formation energy is relative to ω-Zr (lower in r²SCAN than its usual form), O₂ molecules and N₂ molecules.", "Our list of phases has no other structure of this formula, so none was compared."], "values": {"formation_energy_eV_per_atom": -1.547, "energy_above_hull_meV_per_atom": 35, "cohesive_energy_eV_per_atom": 6.72, "band_gap_eV": 0.0, "states_at_fermi_level_per_eV_per_atom": 0.7, "unenhanced_sommerfeld_coefficient_mJ_per_K2_per_mol_of_atoms": 1.65, "density_g_per_cm3": 6.77, "volume_Å3_per_atom": 16.11, "magnetic_order": "none", "dimensions_of_bonding": 3, "is_polar": false, "nearest_neighbours_Å": {"Zr–N": 2.25, "Zr–O": 2.27}, "neighbours": {"Zr1": "2 N at 2.25 Å, 1 O at 2.27 Å and 12 Zr at 3.12 to 3.29 Å", "Zr2": "2 N at 2.28 and 2.31 Å, 1 O at 2.32 Å and 12 Zr at 3.19 to 3.35 Å", "O": "6 Zr (2 at 2.27 and 4 at 2.32 Å) [OZr₆ octahedron]", "N": "6 Zr (2 at 2.25, 2 at 2.28 and 2 at 2.31 Å) [NZr₆ octahedron]"}, "lowest_mixture_of_other_formulas": [{"formula": "Zr2N", "space_group": "P4_2/mnm", "share_of_atoms": 0.667, "formation_energy_eV_per_atom": -1.38, "structure_is_from": "the Materials Project"}, {"formula": "Zr2O", "space_group": "P-31m", "share_of_atoms": 0.333, "formation_energy_eV_per_atom": -1.985, "structure_is_from": "OQMD"}], "energy_above_that_mixture_meV_per_atom": 35}, "structure": {"cell": {"a": 5.198, "b": 5.662, "c": 9.851}, "sites": [["Zr", "4g", 0.2396, 0.3345, 0], ["Zr", "8h", 0.2515, 0.8352, 0.17], ["O", "2a", 0, 0, 0], ["N", "4f", 0, 0.5, 0.1643]], "relaxed_in": "r²SCAN", "before_relaxation": {"source": "a calculated one from the Alexandria database", "space_group": "Pnnm", "cell": {"a": 5.214, "b": 5.697, "c": 9.886}, "sites": [["Zr", "4g", 0.2419, 0.336, 0], ["Zr", "8h", 0.2496, 0.8366, 0.1702], ["O", "2a", 0, 0, 0], ["N", "4f", 0, 0.5, 0.1648]]}}, "notes_on_the_results": {"notes": ["Through its 1 O and 2 N, Zr1 shares edges with 3 Zr, and corners with 9 Zr (Zr–N/O–Zr 92 to 180°). Through its 1 O and 2 N, Zr2 shares an edge with 1 Zr, and corners with 13 Zr (Zr–N/O–Zr 88 to 180°).", "The relaxed crystal is itself among the listed phases, one from Alexandria.", "No lower state came from starting with parallel or opposed spins."]}, "run_times": {"relaxation_and_ground_state": ["The learned potential PET-MAD, first guess at the structure, which DFT may not use (18 atoms): 13 s on 4 vCPUs (Intel Xeon).", "r²SCAN single point, 2 runs (18 atoms): 14 s (120 k-points, light settings) and 21 s (36 k-points, spin-polarised) on 4 vCPUs (AMD EPYC).", "r²SCAN single point, 10 runs (18 atoms): from 10 s to 21 s (both of those: 120 k-points, spin-polarised, light settings) on 16 vCPUs (AMD EPYC), summing to 2.4 min.", "r²SCAN relaxation (18 atoms, 144 k-points, 6 steps): 13 s on 16 vCPUs (AMD EPYC).", "r²SCAN single point with band energies (18 atoms, 150 k-points, bands at 165 k-points): 24 s on 16 vCPUs (AMD EPYC).", "Together these used 52 vCPU-minutes."]}}